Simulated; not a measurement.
{"formula": "La2AlSn", "space_group": "P2_1/m", "property": "Mössbauer parameters", "of": {"nucleus": "119Sn"}, "method": {"name": "r²SCAN", "program": "dft", "known_error": "In our tests its isomer shifts missed 27 measured ones by 0.12 mm/s on average, and its splittings were typically a quarter off, and too large for tin(II)."}, "notes": ["The parameters are for atoms at rest. Velocities are for the γ ray of 23.87 keV. The splitting has the sign of eQVzz, for the excited level's tabulated quadrupole moment Q of −132 mb (Stone, IAEA, INDC(NDS)-0833, 2021).", "The hyperfine field rests on the calculated magnetic order, leaves out its orbital and dipolar parts, and isn't given as a value. At Sb in Pd₂MnSb it was 15% too large (Phys. Rev. C 13, OSTI 7362589).", "The isomer shift is against CaSnO₃ or SnO₂, from the density at the nucleus by a straight line that is fitted to the measured shifts of 27 sites. How well it ranks similar crystals hasn't been tested.", "Spin–orbit coupling is left out, which can move the gradients at and beside Sn. In our tests it moved some heavy elements' by next to nothing, and Bi's in Bi₂Se₃ by over half.", "The gradients are those of the magnetic state, whose order, uneven filling of the orbitals or slight distortion can give a site a gradient or an asymmetry that the structure's symmetry forbids.", "Where the asymmetry is near 1, the signs and Vzz's axis say little.", "The remaining notes are on the crystal's structure and ground state.", "r²SCAN can give a metal moments that are too large, or that the real one lacks, and can choose the wrong order."], "caution": "The crystal's structure or ground state is in some doubt; see the notes after the results.", "structure": {"cell": {"a": 6.404, "b": 4.394, "c": 9.293, "beta": 107.84}, "sites": [["La", "2e", 0.2046, 0.25, 0.4266], ["La", "2e", 0.7168, 0.25, 0.9329], ["Al", "2e", 0.1424, 0.25, 0.7858], ["Sn", "2e", 0.6381, 0.25, 0.2871]], "relaxed_in": "r²SCAN", "starting_structure": "a calculated one from the Alexandria database"}, "values": {"sites": {"Sn": {"isomer_shift_mm_per_s": 1.83, "quadrupole_splitting_mm_per_s": 0.6, "Vzz_1e21_V_per_m2": -6.38, "asymmetry": 0.96, "Vzz_axis": "at 88° to its shortest bond (to Al)", "contact_hyperfine_field_T": null}}}, "ground_state": {"method": "r²SCAN", "program": "dft", "energy_above_hull_meV_per_atom": 36, "magnetic_order": "ferromagnetic", "kind_of_order_is_decided_in_this_method": false}, "notes_on_the_results": {"notes": ["At Sn the calculation gives a contact hyperfine field of −4.6 T, counted as positive along the crystal's net spin moment.", "By Löwdin's projections, Sn's valence shell holds 1.30 s and 3.04 p electrons, of which the p orbital along the axis of Vzz holds 1.08 electrons, and the two across it 0.98 each on average. These counts move charge from anions to cations, so they compare only between sites with like neighbours, and to about 0.03 electron. In our tests an imbalance of under 0.2 electron followed the gradient poorly. In a few test crystals an s electron was worth about +3.6 mm/s of shift, and a p electron −0.4.", "The remaining notes are on the crystal's structure and ground state.", "The magnetic order is undecided, since the lowest states are too close to rank with confidence."]}, "run_times": {"this_property": ["r²SCAN single point with electric field gradients, 2 runs (8 atoms, spin-polarised): 76 s (768 k-points) and 1.9 min (1,650 k-points) on 16 vCPUs.", "r²SCAN single point (8 atoms, 360 k-points, spin-polarised): 58 s on 16 vCPUs (Intel Xeon).", "Together these used 66 vCPU-minutes."]}}